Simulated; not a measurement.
{"series": "Mn through openings in monolayer h-BN", "what_changes": "the opening", "about": "These values are gathered from the members' own records, and the series may have further members that aren't given here. A pair of members is compared in the methods that have both. The methods disagree on it if two put it in opposite orders, each by more than any stated margin, and it's otherwise too close to tell if one is within that margin. Signs are counted likewise. A percentage is null where the mean size is within the margin. Agreement between methods doesn't show that they're right.", "quantities": [{"quantity": "the barrier for one neutral atom to pass through, from where it lands on the upper face (0 where it falls into the opening; a low one can hide a deep trap, as it leaves out the energy to get away), in eV", "methods_and_checks": ["Plane-wave PAW DFT in our DFT code, on a neutral, free-standing sheet. r²SCAN+rVV10 (in TaS₂ and NbS₂, rev-vdW-DF2) relaxed the minima and paths, which the learned potential PET-MAD-S 1.6 proposed, and the other functionals are single points at its structures. The barriers are unchecked, as we found no measured one for a metal's passage through a known opening. Against related measurements, mostly on supported sheets or bulk crystals, r²SCAN+rVV10 missed two of our marks. Taking a top under the free atom's energy plus 0.3 eV as passable, it gave 4 of 5 reported outcomes (3 of them inferred with DFT's help), but not the only one that was blocked, Au at bilayer silica. For K on graphene it gave a binding 46% (0.46 eV) stronger, and a height just over 7% lower, than those on graphite, against marks of 25% and 7%. It met our marks on 6 bond lengths in graphene's holes (1.2% off on average; 4 are EXAFS fits of N-doped carbon powders) and on adatoms' sites and magnetism (5 of 6 right, but not Co's site). The search can miss a lower path or minimum. A second one, with other random starts and twice the effort, moved 5 of 58 random cases' barriers by over 0.1 eV: one down by 0.4 eV (53%), and four up by 8 to 14%. Another learned potential led DFT to a barrier over 0.1 eV lower in 2 of 27 (by 4 to 5%), and to such a deeper minimum in 1 of 28 (by 7% of its binding). Cells about twice as large moved 10 barriers by 0.05 eV on average (1.5% of their mean, but 45% of the smallest), and their binding energies by up to 7%, though the cases that depend most on the k-mesh weren't among them. In 4 cases VASP, on the same structures, differed by up to 0.02 eV in the barrier (at most 8%) and up to 0.13 eV in the binding energy (29% of that one)."], "members": [{"member": "a 21.8° tilt boundary of pentagons and heptagons, with B–B bonds", "note": "In r²SCAN+rVV10 the cell's moment is 5 μB at the upper landing and 3 at the top, so the barrier assumes that the spin changes freely on the way.", "r²SCAN+rVV10": 2.53, "HSE06+rVV10": 3.1, "rev-vdW-DF2": 1.91, "RPBE": 1.95}, {"member": "a 21.8° tilt boundary of pentagons and heptagons, with N–N bonds", "note": "A trap lies on the path, out of which the atom has to climb about 1.6 eV in r²SCAN+rVV10, more than the barrier from above. On the way from below the atom meets a trap, out of which it has to climb about 1.9 eV in r²SCAN+rVV10, more than the barrier from that side.", "r²SCAN+rVV10": 0.96, "HSE06+rVV10": 1.54, "rev-vdW-DF2": 0.97, "RPBE": 1.07}, {"member": "no defect", "note": "In r²SCAN+rVV10 the cell's moment is 5 μB at the upper landing and 3 at the top, so the barrier assumes that the spin changes freely on the way.", "r²SCAN+rVV10": 6.21, "HSE06+rVV10": 7.31, "rev-vdW-DF2": 5.76, "RPBE": 5.92}, {"member": "a single B vacancy", "note": "In r²SCAN+rVV10 the opening holds the atom 7.9 eV more tightly than the perfect sheet does, so getting away costs more than passing.", "r²SCAN+rVV10": 0.66, "HSE06+rVV10": 0.62, "rev-vdW-DF2": 0.75, "RPBE": 0.74}, {"member": "a single B vacancy whose 3 rim atoms are replaced by O", "note": "In r²SCAN+rVV10 the cell's moment is 5 μB at the upper landing and 3 at the top, so the barrier assumes that the spin changes freely on the way.", "r²SCAN+rVV10": 2.53, "HSE06+rVV10": 3.31, "rev-vdW-DF2": 2.16, "RPBE": 2.22}, {"member": "a single N vacancy", "note": "In r²SCAN+rVV10 the cell's moment is 2 μB at the upper landing and 4 at the top, so the barrier assumes that the spin changes freely on the way. The top is a crossing of two electronic states, and not a smooth saddle. Other functionals would put that crossing elsewhere, so their single points there are probably too low.", "r²SCAN+rVV10": 2.9, "HSE06+rVV10": 2.88, "rev-vdW-DF2": 2.79, "RPBE": 2.73}, {"member": "a divacancy", "note": "In r²SCAN+rVV10 the opening holds the atom 6.9 eV more tightly than the perfect sheet does, so getting away costs more than passing.", "r²SCAN+rVV10": 0.05, "HSE06+rVV10": 0.04, "rev-vdW-DF2": 0.08, "RPBE": 0.13}, {"member": "a four-atom hole (one B and its three neighbours)", "note": "From above the atom relaxes as far as it does from below, so no barrier was found on the way in. What holds it back is the depth of its minimum. In r²SCAN+rVV10 the opening holds the atom 1.4 eV more tightly than the perfect sheet does, so getting away costs more than passing.", "r²SCAN+rVV10": 0.0}, {"member": "a four-atom hole (one N and its three neighbours)", "note": "From above the atom relaxes as far as it does from below, so no barrier was found on the way in. What holds it back is the depth of its minimum. In r²SCAN+rVV10 the opening holds the atom 8.0 eV more tightly than the perfect sheet does, so getting away costs more than passing.", "r²SCAN+rVV10": 0.0}, {"member": "a four-atom hole (one N and its three neighbours) whose 6 rim atoms each carry one H", "r²SCAN+rVV10": 1.11, "HSE06+rVV10": 1.56, "rev-vdW-DF2": 1.06, "RPBE": 1.31}, {"member": "a six-atom hole (one ring)", "note": "From above the atom relaxes as far as it does from below, so no barrier was found on the way in. What holds it back is the depth of its minimum. In r²SCAN+rVV10 the opening holds the atom 4.9 eV more tightly than the perfect sheet does, so getting away costs more than passing.", "r²SCAN+rVV10": 0.0}, {"member": "a six-atom hole (one ring) whose 6 rim atoms each carry one H", "r²SCAN+rVV10": 1.28, "HSE06+rVV10": 1.87, "rev-vdW-DF2": 1.23, "RPBE": 1.31}], "agreement": {"margin": 0.1, "all methods": {"on_each_member's_sign": {"agree": 8, "disagree": 0, "too_close_to_tell": 1}, "on_each_pair's_order": {"agree": 31, "disagree": 2, "too_close_to_tell": 3}}, "HSE06+rVV10 against r²SCAN+rVV10": {"on_each_member's_sign": {"agree": 8, "disagree": 0, "too_close_to_tell": 1}, "on_each_pair's_order": {"agree": 32, "disagree": 2, "too_close_to_tell": 2}, "mean_difference": 0.444, "mean_absolute_difference_as_percent_of_the_mean_size": 22.7, "mean_absolute_difference_in_changes_between_members_as_percent_of_their_mean_size": 23.1}, "rev-vdW-DF2 against r²SCAN+rVV10": {"on_each_member's_sign": {"agree": 8, "disagree": 0, "too_close_to_tell": 1}, "on_each_pair's_order": {"agree": 34, "disagree": 0, "too_close_to_tell": 2}, "mean_difference": -0.169, "mean_absolute_difference_as_percent_of_the_mean_size": 9.8, "mean_absolute_difference_in_changes_between_members_as_percent_of_their_mean_size": 14.2}, "RPBE against r²SCAN+rVV10": {"on_each_member's_sign": {"agree": 8, "disagree": 0, "too_close_to_tell": 1}, "on_each_pair's_order": {"agree": 34, "disagree": 0, "too_close_to_tell": 2}, "mean_difference": -0.0944, "mean_absolute_difference_as_percent_of_the_mean_size": 10.1, "mean_absolute_difference_in_changes_between_members_as_percent_of_their_mean_size": 14.9}}}, {"quantity": "the atom's binding energy in the deepest minimum that was found at the opening with the sheet's atoms in their places, from the free atom (positive where it binds), in eV", "methods_and_checks": ["Plane-wave PAW DFT in our DFT code, on a neutral, free-standing sheet. r²SCAN+rVV10 (in TaS₂ and NbS₂, rev-vdW-DF2) relaxed the minima and paths, which the learned potential PET-MAD-S 1.6 proposed, and the other functionals are single points at its structures. The barriers are unchecked, as we found no measured one for a metal's passage through a known opening. Against related measurements, mostly on supported sheets or bulk crystals, r²SCAN+rVV10 missed two of our marks. Taking a top under the free atom's energy plus 0.3 eV as passable, it gave 4 of 5 reported outcomes (3 of them inferred with DFT's help), but not the only one that was blocked, Au at bilayer silica. For K on graphene it gave a binding 46% (0.46 eV) stronger, and a height just over 7% lower, than those on graphite, against marks of 25% and 7%. It met our marks on 6 bond lengths in graphene's holes (1.2% off on average; 4 are EXAFS fits of N-doped carbon powders) and on adatoms' sites and magnetism (5 of 6 right, but not Co's site). The search can miss a lower path or minimum. A second one, with other random starts and twice the effort, moved 5 of 58 random cases' barriers by over 0.1 eV: one down by 0.4 eV (53%), and four up by 8 to 14%. Another learned potential led DFT to a barrier over 0.1 eV lower in 2 of 27 (by 4 to 5%), and to such a deeper minimum in 1 of 28 (by 7% of its binding). Cells about twice as large moved 10 barriers by 0.05 eV on average (1.5% of their mean, but 45% of the smallest), and their binding energies by up to 7%, though the cases that depend most on the k-mesh weren't among them. In 4 cases VASP, on the same structures, differed by up to 0.02 eV in the barrier (at most 8%) and up to 0.13 eV in the binding energy (29% of that one)."], "members": [{"member": "a 21.8° tilt boundary of pentagons and heptagons, with B–B bonds", "r²SCAN+rVV10": 0.52, "HSE06+rVV10": 0.14, "rev-vdW-DF2": 0.34, "RPBE": 0.02}, {"member": "a 21.8° tilt boundary of pentagons and heptagons, with N–N bonds", "r²SCAN+rVV10": 1.13, "HSE06+rVV10": 0.56, "rev-vdW-DF2": 1.08, "RPBE": 0.97}, {"member": "no defect", "r²SCAN+rVV10": 0.17, "HSE06+rVV10": 0.18, "rev-vdW-DF2": 0.16, "RPBE": -0.07}, {"member": "a single B vacancy", "r²SCAN+rVV10": 8.11, "HSE06+rVV10": 7.72, "rev-vdW-DF2": 8.31, "RPBE": 7.68}, {"member": "a single B vacancy whose 3 rim atoms are replaced by O", "r²SCAN+rVV10": 0.31, "HSE06+rVV10": 0.17, "rev-vdW-DF2": 0.23, "RPBE": -0.24}, {"member": "a single N vacancy", "note": "The top is a crossing of two electronic states, and not a smooth saddle. Other functionals would put that crossing elsewhere, so their single points there are probably too low.", "r²SCAN+rVV10": 2.53, "HSE06+rVV10": 1.79, "rev-vdW-DF2": 2.99, "RPBE": 2.37}, {"member": "a divacancy", "r²SCAN+rVV10": 7.04, "HSE06+rVV10": 6.74, "rev-vdW-DF2": 6.75, "RPBE": 6.07}, {"member": "a four-atom hole (one B and its three neighbours)", "r²SCAN+rVV10": 1.52, "HSE06+rVV10": 0.79, "rev-vdW-DF2": 1.66, "RPBE": 1.06}, {"member": "a four-atom hole (one N and its three neighbours)", "r²SCAN+rVV10": 8.15, "HSE06+rVV10": 7.5, "rev-vdW-DF2": 6.93, "RPBE": 6.15}, {"member": "a four-atom hole (one N and its three neighbours) whose 6 rim atoms are replaced by O", "r²SCAN+rVV10": 0.27, "HSE06+rVV10": 0.26, "rev-vdW-DF2": 0.23, "RPBE": -0.09}, {"member": "a four-atom hole (one N and its three neighbours) whose 6 rim atoms each carry one H", "r²SCAN+rVV10": 0.23, "HSE06+rVV10": 0.23, "rev-vdW-DF2": 0.22, "RPBE": -0.07}, {"member": "a six-atom hole (one ring)", "r²SCAN+rVV10": 5.04, "HSE06+rVV10": 4.62, "rev-vdW-DF2": 4.85, "RPBE": 4.54}, {"member": "a six-atom hole (one ring) whose 6 rim atoms each carry one H", "r²SCAN+rVV10": 0.19, "HSE06+rVV10": 0.19, "rev-vdW-DF2": 0.15, "RPBE": -0.09}], "agreement": {"margin": 0.1, "all methods": {"on_each_member's_sign": {"agree": 7, "disagree": 1, "too_close_to_tell": 5}, "on_each_pair's_order": {"agree": 60, "disagree": 3, "too_close_to_tell": 15}}, "HSE06+rVV10 against r²SCAN+rVV10": {"on_each_member's_sign": {"agree": 13, "disagree": 0}, "on_each_pair's_order": {"agree": 62, "disagree": 1, "too_close_to_tell": 15}, "mean_difference": -0.332, "mean_absolute_difference_as_percent_of_the_mean_size": 12.3, "mean_absolute_difference_in_changes_between_members_as_percent_of_their_mean_size": 9.7}, "rev-vdW-DF2 against r²SCAN+rVV10": {"on_each_member's_sign": {"agree": 13, "disagree": 0}, "on_each_pair's_order": {"agree": 67, "disagree": 0, "too_close_to_tell": 11}, "mean_difference": -0.101, "mean_absolute_difference_as_percent_of_the_mean_size": 8.3, "mean_absolute_difference_in_changes_between_members_as_percent_of_their_mean_size": 10.8}, "RPBE against r²SCAN+rVV10": {"on_each_member's_sign": {"agree": 7, "disagree": 1, "too_close_to_tell": 5}, "on_each_pair's_order": {"agree": 63, "disagree": 2, "too_close_to_tell": 13}, "mean_difference": -0.532, "mean_absolute_difference_as_percent_of_the_mean_size": 19.6, "mean_absolute_difference_in_changes_between_members_as_percent_of_their_mean_size": 13.0}}}]}